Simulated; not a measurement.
{"formula": "TiH2", "space_group": "Fm-3m", "property": "an error bar on a formation energy", "method": {"name": "BEEF-vdW's ensemble, starting from the crystal as relaxed in r²SCAN", "program": "VASP 6.6.1", "settings": {"compare": "elements"}, "run_in": "BEEF-vdW", "as_run": ["Energies in BEEF-vdW, by VASP. Each spread is one standard deviation over its ensemble of functionals, with the structures and densities held.", "The crystal was relaxed again in BEEF-vdW, from its ground state's magnetic order, and its volume grew by 1.4%."], "by_quantity": ["formation energy: BEEF-vdW, with its ensemble's spread"], "in_general": "The crystal, its elements and competing phases are relaxed in BEEF-vdW, a trained functional with an ensemble of variants (Wellendorff et al., 2012). Of our 124 nonmagnetic compounds, 65% had a measured enthalpy within one spread. BEEF-vdW's formation enthalpies were 0.18 eV per atom too shallow for insulators, 0.12 for carbides, nitrides and borides, and about right for intermetallics. The spread misses errors that all variants share, as in NiO. VASP gives the energies, their parts, forces and stresses, and ASE makes the ensemble's members from the parts. Our own scripts step the structures to their minima, take differences between phases, and work out the members' spread and shares."}, "notes": ["Energies in BEEF-vdW, by VASP. Each spread is one standard deviation over its ensemble of functionals, with the structures and densities held.", "It wasn't set against any competing phase.", "All the ensemble's functionals are GGAs, so its spread leaves out what a U or exact exchange would do to d or f electrons with moments. Our 124 test compounds had no moments."], "values": {"formation_energy_in_BEEF-vdW_in_eV_per_atom": -0.389, "spread_of_the_formation_energy_over_BEEF-vdW's_ensemble_in_eV_per_atom": 0.092}, "structure": {"cell": {"a": 4.405}, "sites": [["Ti", "4a", 0, 0, 0], ["H", "8c", 0.25, 0.25, 0.25]], "relaxed_in": "r²SCAN", "starting_structure": "a calculated one from the Materials Project"}, "notes_on_the_results": {"notes": ["The crystal was relaxed again in BEEF-vdW, from its ground state's magnetic order, and its volume grew by 1.4%.", "Formation energy: −0.389 eV per atom, with a spread of 0.092, from hcp Ti (space group P6_3/mmc) and H₂ molecules."], "on_the_method": {"uncertainty_of_the_calculation": {"formation energy": "0.09 eV per atom"}}}, "run_times": {"this_calculation": ["VASP, BEEF-vdW single point (3 atoms, 6×6×6 k-mesh, spin-polarised, light settings): 13 s on 16 vCPUs (AMD EPYC).", "The learned potential PET-OMat, finite-difference Hessian to precondition DFT's relaxation, 3 runs (3 atoms): 6 to 10 s each on 4 vCPUs (AMD EPYC), summing to 24 s.", "VASP, BEEF-vdW relaxation, 3 runs (3 atoms, spin-polarised, 3 steps): from 57 s (10×10×10 k-mesh) to 2.0 min (17×17×17 k-mesh) on 16 vCPUs, summing to 4.7 min.", "VASP, BEEF-vdW single point with its error ensemble, 3 runs: from 30 s (2 atoms, 3,888 k-points) to 2.4 min (2 atoms, 1 k-point) on 16 vCPUs, summing to 3.5 min.", "Together these used 2.3 vCPU-hours."]}}